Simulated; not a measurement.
{"formula": "CoFeRhSe4", "space_group": "P4_122", "property": "electric field gradients and quadrupole couplings", "method": {"name": "r²SCAN", "program": "dft", "known_error": "In our tests on 74 crystals, none a known magnet or with a U, 83 quadrupole couplings lay typically 10% from the measured ones, but small ones can be far off, and in four salts with nearly degenerate d orbitals Fe's Mössbauer splittings were mostly 1.6 to 3 times too large."}, "notes": ["The gradients are for atoms at rest. Vzz is the tensor's principal value of largest size. A coupling is the size of eQVzz/h, for the isotope's tabulated quadrupole moment Q (Stone, IAEA, INDC(NDS)-0833, 2021). A site's number counts its element's sites in the structure's order.", "The gradients are those of the magnetic state, whose order, uneven filling of the orbitals or slight distortion can give a site a gradient or an asymmetry that the structure's symmetry forbids. Where it makes a site's atoms differ, the largest is given. An NQR line leaves out the hyperfine field of that order, which would split it.", "The remaining notes are on the crystal's structure and ground state.", "r²SCAN's large moments can open a gap in a chalcogenide or pnictide of Fe, Co or Ni that is really a metal, as FeSe is, though a real gap may also be over twice as wide.", "r²SCAN can choose the wrong magnetic order, or give one to a crystal that really has none."], "values": {"sites": {"Co": {"Vzz_1e21_V_per_m2": -2.81, "asymmetry": 0.07, "Vzz_axis": "at 51° to its shortest bond (to Se)", "isotope": "59Co", "quadrupole_coupling_size_MHz": 28.5, "highest_NQR_line_MHz": 6.11}, "Fe": {"Vzz_1e21_V_per_m2": 12.9, "asymmetry": 0.24}, "Rh": {"Vzz_1e21_V_per_m2": -2.97, "asymmetry": 0.0}, "Se1": {"Vzz_1e21_V_per_m2": 1.66, "asymmetry": 0.55}, "Se2": {"Vzz_1e21_V_per_m2": -3.14, "asymmetry": 0.28}}}, "structure": {"cell": {"a": 7.232, "c": 10.228}, "sites": [["Co", "4a", 0, 0.2435, 0], ["Fe", "4c", 0.2523, 0.2523, 0.375], ["Rh", "4b", 0.5, 0.2421, 0], ["Se", "8d", 0.0175, 0.2406, 0.7654], ["Se", "8d", 0.2424, 0.4706, 0.992]], "relaxed_in": "r²SCAN", "starting_structure": "a calculated one from the Open Quantum Materials Database"}, "ground_state": {"method": "r²SCAN", "program": "dft", "energy_above_hull_meV_per_atom": 41, "magnetic_order": "antiferromagnetic"}, "notes_on_the_results": {"notes": ["Among the atoms of Co, Vzz lies along 4 different directions.", "By Löwdin's projections, Co's d orbitals hold 7.80 electrons, and dxy + dx²−y² − (dxz + dyz)/2 − dz² is −0.06, with z along the axis of Vzz. These counts move charge from anions to cations, so they compare only between sites with like neighbours, and to about 0.03 electron. A positive imbalance makes Vzz more positive, but uneven p orbitals, which aren't counted, often outweigh it."]}, "run_times": {"this_property": ["r²SCAN single point with electric field gradients (28 atoms, 72 k-points, spin-polarised): 7.4 min on 16 vCPUs (Intel Xeon).", "r²SCAN single point (28 atoms, 72 k-points, spin-polarised): 7.3 min on 16 vCPUs (Intel Xeon).", "Together these used 3.9 vCPU-hours."]}}